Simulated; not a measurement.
{"formula": "TiPd", "space_group": "Pmma", "property": "relaxed structure and ground state", "method": {"name": "vdW-DF3-opt2", "program": "VASP 6.6.1", "in_general": "The crystal is relaxed with density functional theory in VASP, a plane-wave PAW code, using vdW-DF3-opt2, a nonlocal van der Waals functional, with spin. DFT starts from a learned potential's guess (PET-MAD or PET-OMat) where that lies near the starting structure, and from the starting structure too where the guess goes far. A few collinear magnetic orders are tried wherever a moment survives, and the relaxation keeps the starting symmetry unless such an order lowers it. All this is at 0 K, for perfectly ordered crystals, without zero-point energy, spin–orbit coupling or a Hubbard U. VASP gives the energies, forces and stresses, and our own optimiser moves the atoms and the cell, with the stress corrected for the finite cutoff."}, "values": {"volume_Å3_per_atom": 15.34, "density_g_per_cm3": 8.35, "formation_energy_eV_per_atom": -0.561, "band_gap_eV": 0.0, "magnetic_order": "none"}, "structure": {"cell": {"a": 4.555, "b": 2.772, "c": 4.859}, "sites": [["Ti", "2e", 0.25, 0, 0.2015], ["Pd", "2f", 0.25, 0.5, 0.6882]], "relaxed_in": "vdW-DF3-opt2", "starting_structure": "a calculated one from the Materials Project", "before_relaxation": {"space_group": "Pmma", "cell": {"a": 4.57, "b": 2.775, "c": 4.876}, "sites": [["Ti", "2e", 0.25, 0, 0.2025], ["Pd", "2f", 0.25, 0.5, 0.6866]]}}, "notes_on_the_results": {"notes": ["Relaxed TiPd: space group Pmma, 4 atoms in the primitive cell, 15.34 Å³ per atom, 8.35 g/cm³", "Neighbours: Ti has 8 Pd (4 at 2.72, 2 at 2.74 and 2 at 2.85 Å) and 4 Ti (2 at 2.77 and 2 at 3.00 Å) [anticuboctahedron]. Pd has 8 Ti (4 at 2.72, 2 at 2.74 and 2 at 2.85 Å) and 4 Pd (2 at 2.77 and 2 at 2.92 Å) [anticuboctahedron].", "Formation energy: −0.561 eV per atom, from ω-Ti (space group P6/mmm; vdW-DF3-opt2 puts this form 12 meV per atom lower than hcp Ti) and fcc Pd (space group Fm-3m, ferromagnetic in vdW-DF3-opt2, unlike the real metal).", "Magnetism: no moments. No lower state came from starting with parallel or opposed spins. The first, coarse run had moments, which died in the relaxation.", "Band gap (vdW-DF3-opt2): none, so it is a metal. The density of states at the Fermi level, averaged over about 0.1 eV, is 1.14 per eV per atom."]}, "run_times": {"this_calculation": ["VASP, vdW-DF3-opt2 single point, 9 runs (light settings): from 32 s (4 atoms, 384 k-points) to 3.2 min (8 atoms, 192 k-points, spin-polarised) on 16 vCPUs, summing to 11 min.", "The learned potential PET-OMat, finite-difference Hessian to precondition DFT's relaxation, 3 runs (4 atoms): 9 to 10 s each on 4 vCPUs, summing to 28 s.", "VASP, vdW-DF3-opt2 relaxation, 3 runs (4 atoms, 3 steps): from 3.1 min (320 k-points, spin-polarised) to 5.1 min (1,792 k-points) on 16 vCPUs, summing to 12 min.", "VASP, vdW-DF3-opt2 single point with band energies (4 atoms, 672 k-points, bands at 307 k-points): 1.7 min on 16 vCPUs (AMD EPYC).", "Together these used 6.7 vCPU-hours."]}}